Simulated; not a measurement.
{"formula": "Ti6Sn2N", "space_group": "P-3m1", "property": "magnetic ground state among collinear orders", "method": {"name": "r²SCAN", "program": "dft", "known_error": "On metals with no moment on V to Ni or in an f shell in our tests, it told rightly whether a magnet has a net moment or is an antiferromagnet in 4 of 7, gave moments to 7 of 18 that have no magnetic order, and made weak magnets' moments several times too large. Its competing phases and elements may have used one too. Put on one zero, their energies agreed within 0.13 meV per atom in nine of ten, but about one magnetic run in fifty ended in another state."}, "notes": ["The moments are spins alone, and a site's is that within a sphere whose radius is about 0.4 of its atom's shortest bond.", "The values with spin–orbit coupling rest on a further run, with no atom moved and the spins started along c. All the others leave it out."], "caution": "Some of these results are doubtful; see the notes after them.", "values": {"magnetic_order": "antiferromagnetic", "kind_of_order_is_decided_in_this_method": false, "net_moment_μB_per_formula_unit": 0.0, "site_moments_μB": {"Ti": [0.23, -0.23]}, "with_spin_orbit": {"sizes_of_spin_moments_μB": {"Ti": 0.23}}, "without_it_on_the_same_k_points": {"sizes_of_spin_moments_μB": {"Ti": 0.23}}, "list_of_orders": [{"order": "the ground state's order (spins opposed in all of the Ti–Ti pairs at 2.84 Å and none at 2.89 Å)", "energy_meV_per_magnetic_atom": -2.4}, {"order": "no moments", "energy_meV_per_magnetic_atom": 0}]}, "structure": {"cell": {"a": 5.913, "c": 4.803}, "sites": [["Ti", "6i", 0.1627, 0.8373, 0.2574], ["Sn", "2d", "1/3", "2/3", 0.7564], ["N", "1a", 0, 0, 0]], "relaxed_in": "r²SCAN", "starting_structure": "a calculated one from the Open Quantum Materials Database"}, "ground_state": {"method": "r²SCAN", "program": "dft", "energy_above_hull_meV_per_atom": 0}, "notes_on_the_results": {"notes": ["By their coarse meshes of k-points, the list's energies can be several meV off.", "The magnetic order is undecided, since the lowest states are too close to rank with confidence. The values are for one of them. Spins are opposed in all of the Ti–Ti pairs at 2.86 Å and in none at 2.89 Å. The spins form (001) layers 2.5 Å apart, two up and two down. The pairs that N bridges at over 140° are Ti–N–Ti at 4.15 Å (180°), all parallel. Only some starts reach its moments, and DFT often gives such a metal moments that the real one lacks, so this one's may not be real.", "This is the lowest state found from 12 collinear starts. The list's distances and energies, per Ti, are from rougher runs with fewer k-points, on the structure relaxed from parallel spins. With the two compared states relaxed and with the full k-points, this state lies 3.5 meV per Ti below the state without moments."]}}